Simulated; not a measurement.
{"property": "binding of a point defect to a dislocation", "host": "InP", "host_structure": "zinc-blende", "dislocation": "90° Shockley partial", "burgers_vector": "1/6⟨112⟩, 2.41 Å long", "line": "⟨110⟩", "glide_plane": "{111}", "core": "In core", "form": "glide set, with the double-period reconstruction", "defect": "Ti in place of In", "series": ["Substitutes for In, and its vacancy, at the 90° Shockley partial (In core; double period) in InP, by defect", "Ti in place of In at the dislocations of InP, by dislocation"], "definition": "The defect's energy in the perfect crystal less that at its best place found at the core, each over the same cell without it, so that a positive value means attraction. The defect is defined by the atoms added and removed, and may take any shape. The main value has the Fermi level 64% of the way up each method's own gap, which is about as near to the middle as the clean cores stay neutral in HSE06, and on each side the charge that HSE06 makes stable there, among those found. The cores' own bands keep their filling.", "cell": "A periodic cell of 576 atoms, 16.7 Å long along the line, has two straight dislocations of opposite sign, joined by a ribbon of intrinsic stacking fault. Each lies 20 Å from the nearest other, and the cell was strained to cancel its mean stress, except along the line. The two cores are chemically unlike, and can carry opposite charges, which shifts each one's electrostatic potential. One dislocation takes the defect.", "method": "Plane-wave PAW DFT in our DFT code, at 0 K, with no vibrations or spin–orbit coupling. Every run has a cutoff of 330 eV (the middle of its fade, and below the program's default for many elements) and Gaussian smearing of 0.01 eV. r²SCAN relaxed the structures, at its own lattice. The values in HSE06 and a dielectric-dependent r²SCAN hybrid (10.3% exact exchange, which is 1/ε∞ in r²SCAN) are single points on those. Each supercell's energy follows our DFT code's search for lower electronic states, magnetic ones included. The reference is a perfect supercell of 576 atoms with the same length along the line. Forces are under 0.02 eV/Å, at the k-point (¼, ¼, ¼). Charged cells have Kumagai and Oba's correction, with r²SCAN's static permittivity (a mean of 12.7), and the two cells are aligned by the potential at the atoms farthest from the cores. A charge counts only where our own test finds its carriers bound to the defect, and not spread through the cell or along a core. A carrier that only a hybrid's own relaxation would trap is missed.", "search": "At the core the learned potential PET-MAD made 64 relaxations, from unlike sites and from random leaps. At each charge of the main search another learned potential relaxed 44 starts. DFT relaxed 18 structures: the lowest of those and some sites picked for their strain or bonding, and at other charges its own lowest and some with a bond opened. The perfect crystal was searched likewise, with 4 in DFT.", "known_errors": "This kind of calculation missed its small check against measurements. In Si, r²SCAN binds neutral O 44% and neutral B 90% more strongly than measured, and neutral Au 53% more weakly, though measurements average over sites. A weaker check of sites, mostly against images of nitride alloys, passed with 9 of 10: in eight cases in GaN, AlN and diamond (four from one experiment) r²SCAN puts the solute on the observed side of the core, as its size alone would, and in GaN it picks the dislocation that gathers more Al, but not the one that gathers more Mg. Binding energies in other hosts, and the charge levels, are unchecked. In 15 repeats, a cell with 1.8 times the atoms changed r²SCAN's binding by 0.025 eV (3%) on average, and by up to 0.08 eV (20%) for a charged dopant in GaAs. In 5, a longer line changed it by 0.016 eV (1%) on average. In 29 random cases, two searches from different seeds, one twice as wide and neither with exchanges of atoms, gave main values within 0.05 eV in 25. For a vacancy and an interstitial in SiC they differed by 0.6 and 0.7 eV (19 and 66%). In 6 cases the energy at some charge differed by over 0.1 eV, so the other charges and the levels are less sure. On 67 bindings in 14 semiconductors, r²SCAN in VASP differed by 0.024 eV (2%) on average, and at most by 0.18 eV (43%), for Cu in InP. That leaves out five in which VASP ended in another spin state, and those in which it gave no value. In 58 tests of r²SCAN, PBEsol and RPBE on small cells, these settings gave forces within 0.5% of those at 600 eV with the default cores.", "doubts": ["A charged defect's binding here includes the electrostatic potential of a charged line, which depends on the distance to the other core, and in a real crystal on its screening."], "charge": {"at_the_core": 1, "in_the_perfect_crystal": 0}, "binding_energy_eV": {"r²SCAN": 0.61, "HSE06": 0.36, "dielectric-dependent r²SCAN hybrid": 0.39}, "agreement": "All find attraction. They span 0.25 eV, or 55% of their mean size.", "by_charge": {"+3": {"r²SCAN at the core": "4 P at 2.38–2.45 Å, 0.0 μB, but not stable while the clean core is neutral, so the core itself may hold these carriers", "r²SCAN in the perfect crystal": "not calculated"}, "+2": {"r²SCAN at the core": "4 P at 2.38–2.45 Å, 1.0 μB, but not stable while the clean core is neutral, so the core itself may hold these carriers", "r²SCAN in the perfect crystal": "not calculated"}, "+1": {"r²SCAN at the core": "4 P at 2.38–2.45 Å, 0.0 μB", "r²SCAN in the perfect crystal": "4 P at 2.41–2.42 Å, 0.0 μB", "binding_eV": {"r²SCAN": 0.61, "HSE06": 0.64}}, "0": {"r²SCAN at the core": "4 P at 2.44–2.48 Å, 1.0 μB, and metastable, as freeing carriers to a band gains 0.05 eV", "r²SCAN in the perfect crystal": "4 P at 2.46 Å, 1.0 μB"}, "−1": {"r²SCAN at the core": "leaves electrons in a band", "r²SCAN in the perfect crystal": "4 P at 2.49 Å, 2.0 μB, and metastable, as freeing carriers to a band gains 0.24 eV"}}, "charge_levels": {"about": "Transitions between the charges that count, in eV above the perfect crystal's valence edge, so with no shallow, hydrogen-like ones. HSE06 has only the charges that r²SCAN makes stable in or near its gap, at the core or in the crystal. The core's are given only within the window in which the clean core stays neutral, as judged by the clean array's bands and by opening a bond to trap two carriers.", "r²SCAN": {"crystal's_gap": 1.03, "in_the_perfect_crystal": {"+1/0": 0.66}, "window": [0.54, 1.03], "at_the_core": "none found", "binding_eV_with_the_Fermi_level_at_the_window's_ends": [0.61, 0.24]}, "HSE06": {"crystal's_gap": 1.36, "in_the_perfect_crystal": {"+1/0": 0.59}, "window": [0.82, 1.35], "at_the_core": {"+1/0": 1.06}, "binding_eV_with_the_Fermi_level_at_the_window's_ends": [0.41, 0.17]}}, "by_place": {"about": "r²SCAN's binding at each unlike place that it relaxed, with the charge 0 there and in the perfect crystal.", "columns": ["x from the core's middle (Å)", "y", "the clean site's volume (% over the crystal's)", "nearest atoms", "binding (eV)"], "rows": [[2.9, 0.8, -2.9, "4 P at 2.44–2.48 Å", 0.19], [-3.5, 0.8, -2.7, "4 P at 2.44–2.50 Å", 0.17], [-1.5, 4.2, -4.2, "4 P at 2.42–2.48 Å", 0.17], [9.4, -9.4, 0.0, "4 P at 2.45–2.47 Å", 0.01, "between the dislocations"], [-0.7, 1.0, 4.5, "3 P + 1 In at 2.41–2.85 Å", -0.21], [3.2, 1.0, 8.8, "3 P + 1 In at 2.40–2.85 Å", -0.44]]}, "structures_in_r²SCAN": {"about": "Of the main states. Atoms are given in Å from the guest, with z along the line, and at the core y normal to {111}. The crystal's nearest neighbours are 2.56 Å apart. A Löwdin charge depends on its basis, and suits only a comparison of the two places.", "clean_core": {"period_ang": 8.35, "in_8.35_ang_of_line": {"rings_of_3_4_5_or_7_atoms": {"5": 4, "7": 8}, "atoms_without_their_four_usual_neighbours": {"In bonded to 1 In and 3 P": 4}}, "shortest_and_longest_bonds_ang": {"In–P": [2.5, 2.69], "In–In": [2.79, 2.79]}, "least_and_greatest_bond_angle_deg": [94, 139]}, "at_the_core": {"ang_from_the_core's_middle": 3.6, "side": "the extra half-plane's (compressed)", "clean_site's_Voronoi_volume_percent_over_the_crystal's": -2.7, "clean_site's_neighbours": {"P": 4}, "electron's_potential_energy_at_the_clean_site_over_the_far_atoms'_eV": 0.37, "nearest_atoms": "4 P at 2.38–2.45 Å", "ang_off_its_site": 0.05, "host_atoms_that_moved_over_0.3_bonds": 0, "Lowdin_charge_e": 0.96, "moment_added_to_the_cell_muB": 0.0, "charge_correction_eV": 0.06, "atoms": ["Ti 0.00 0.00 0.00", "P -1.17 -0.81 -1.91", "P 2.20 -0.90 -0.35", "P -0.92 -0.75 2.10", "P -0.30 2.43 -0.07", "In 2.57 0.18 -2.74", "In -0.56 -3.33 2.08", "In -0.59 -3.35 -2.10", "In -3.44 0.02 2.06", "In 2.05 3.45 -0.12", "In 3.77 0.17 1.43", "In 0.11 0.16 -4.03", "In -3.59 0.03 -2.06", "In -1.48 3.46 1.99", "P 0.65 -4.26 -0.02", "In -1.48 3.46 -2.13", "In 0.13 0.16 4.34", "In 3.07 -3.37 -0.12", "P 3.18 2.61 1.98"]}, "in_the_perfect_crystal": {"nearest_atoms": "4 P at 2.46 Å", "ang_off_its_site": 0.0, "host_atoms_that_moved_over_0.3_bonds": 0, "Lowdin_charge_e": 0.94, "moment_added_to_the_cell_muB": 1.0, "guest's_Hirshfeld_moment_muB": 0.85, "relaxation_volume_from_the_cell's_pressure_ang3": -6.0, "atoms": ["Ti 0.00 0.00 0.00", "P -2.32 -0.83 0.02", "P 0.01 2.46 -0.02", "P 1.14 -0.83 2.02", "P 1.16 -0.80 -2.02", "In 1.20 -3.38 -2.07", "In 3.58 0.00 2.07", "In -3.59 0.00 -2.07", "In -1.19 3.38 2.07", "In 1.20 -3.39 2.09", "In 3.60 0.00 -2.09", "In -2.41 -3.40 0.01", "In -3.60 -0.01 2.08", "In -1.20 3.40 -2.08", "In 2.40 3.40 -0.01", "In 0.00 -0.01 4.16", "In 0.01 0.00 -4.16"]}}, "run_times": ["r²SCAN relaxation of the host alone in the dipole's cell, with a search for lower electronic states, in our DFT code (576 atoms): 53 s on one H100.", "a search of a defect's sites and shapes, with the learned potential PET-MAD, 2 runs (576 atoms): 232 to 356 s each on 16 vCPUs (AMD EPYC).", "r²SCAN relaxation of the defect in the dipole's cell, with a search for lower electronic states, in our DFT code, 18 runs (576 atoms): 99 to 214 s each on one H100.", "relaxations with a learned potential, and not DFT, 8 runs (576 atoms): 2 to 14 s each on one shared H100.", "r²SCAN relaxation of the host after the guest has left, in the dipole's cell, with a search for lower electronic states, in our DFT code (576 atoms): 72 s on one H100.", "HSE06 single point of the defect in the dipole's cell, with a search for lower electronic states, in our DFT code, 3 runs (576 atoms): 151 to 342 s each on one H100.", "HSE06 single point of the host alone in the dipole's cell, with a search for lower electronic states, in our DFT code (576 atoms): 114 s on one H100.", "r²SCAN relaxation of carriers that the clean core traps, in the dipole's cell, with a search for lower electronic states, in our DFT code (576 atoms): 54 s on one H100.", "HSE06 single point of carriers that the clean core traps, in the dipole's cell, with a search for lower electronic states, in our DFT code (576 atoms): 113 s on one H200.", "r²SCAN relaxation of carriers that the clean core traps, in the dipole's cell, with a search for lower electronic states, in our DFT code (576 atoms): 85 s on one H200.", "dielectric-dependent r²SCAN hybrid single point of the defect in the dipole's cell, with a search for lower electronic states, in our DFT code (576 atoms): 193 s on one H100.", "dielectric-dependent r²SCAN hybrid single point of the host alone in the dipole's cell, with a search for lower electronic states, in our DFT code (576 atoms): 139 s on one H200.", "r²SCAN relaxation of the host alone in the perfect supercell, with a search for lower electronic states, in our DFT code (576 atoms): 46 s on one H100.", "r²SCAN relaxation of the defect in the perfect supercell, with a search for lower electronic states, in our DFT code, 4 runs (576 atoms): 92 to 191 s each on one H100.", "HSE06 single point of the defect in the perfect supercell, with a search for lower electronic states, in our DFT code, 3 runs (576 atoms): 146 to 676 s each on one H100.", "HSE06 single point of the host alone in the perfect supercell, with a search for lower electronic states, in our DFT code (576 atoms): 111 s on one H200.", "dielectric-dependent r²SCAN hybrid single point of the defect in the perfect supercell, with a search for lower electronic states, in our DFT code (576 atoms): 590 s on one H100.", "dielectric-dependent r²SCAN hybrid single point of the host alone in the perfect supercell, with a search for lower electronic states, in our DFT code (576 atoms): 148 s on one H200."]}